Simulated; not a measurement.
{"formula": "LaY4Se5", "space_group": "C2/m", "property": "relaxed structure and formation energy", "method": {"name": "r²SCAN", "program": "dft", "known_error": "On compounds other than oxides and halides in our tests, it missed measured formation enthalpies by 0.06 eV per atom and volumes by 1.6% on average. Its competing phases and elements may have used any of our builds. Put on one zero, their energies agreed within 0.13 meV per atom in nine of ten, but about one magnetic run in fifty ended in another state."}, "notes": ["A learned potential took the relaxation's first steps, and DFT finished it. No distortion of lower symmetry was looked for, except any that an order of spins or orbitals brings, so the crystal may be unstable against one.", "The hull is built from a list of measured and predicted phases of these elements, in the same method. Most of those were relaxed by a learned potential and then loosely by DFT, which in a few left the potential's cell as it was.", "In our tests the cohesive energies of 22 transition metals missed by 0.4 eV per atom on average, and a compound carries its elements' errors in proportion.", "The states at the Fermi level are averaged over about 0.1 eV.", "A label such as Y1 counts that element's sites, in the structure's order."], "values": {"formation_energy_eV_per_atom": -2.055, "energy_above_hull_meV_per_atom": 6, "cohesive_energy_eV_per_atom": 5.36, "band_gap_eV": 0.0, "states_at_fermi_level_per_eV_per_atom": 0.49, "unenhanced_sommerfeld_coefficient_mJ_per_K2_per_mol_of_atoms": 1.16, "density_g_per_cm3": 5.96, "volume_Å3_per_atom": 24.78, "magnetic_order": "none", "dimensions_of_bonding": 3, "is_polar": false, "nearest_neighbours_Å": {"Y–Se": 2.86, "La–Se": 3.02}, "neighbours": {"La": "6 Se (2 at 3.02 and 4 at 3.03 Å) [LaSe₆ octahedron, angles 85 to 95°]", "Y1": "6 Se at 2.86 to 2.95 Å [YSe₆ octahedron, angles 87 to 96°]", "Y2": "6 Se at 2.86 to 2.93 Å [YSe₆ octahedron, angles 87 to 95°]", "Se1": "6 Y (4 at 2.93 and 2 at 2.95 Å)", "Se2": "5 Y (1 at 2.86 and 4 at 2.88 Å) and 1 La at 3.02 Å", "Se3": "4 Y (2 at 2.86, 1 at 2.87 and 1 at 2.89 Å) and 2 La at 3.03 Å"}, "lowest_mixture_of_other_formulas": [{"formula": "LaY2Se3", "space_group": "P-3m1", "share_of_atoms": 0.6, "formation_energy_eV_per_atom": -2.096, "structure_is_from": "OQMD"}, {"formula": "YSe", "space_group": "P6_3/mmc", "share_of_atoms": 0.4, "formation_energy_eV_per_atom": -2.01, "structure_is_from": "OQMD"}], "energy_above_that_mixture_meV_per_atom": 6}, "structure": {"cell": {"a": 13.708, "b": 4.1, "c": 10.16, "beta": 119.79}, "sites": [["La", "2a", 0, 0, 0], ["Y", "4i", 0.2064, 0, 0.7995], ["Y", "4i", 0.4028, 0, 0.6063], ["Se", "2c", 0, 0, 0.5], ["Se", "4i", 0.2057, 0, 0.3128], ["Se", "4i", 0.3923, 0, 0.1072]], "relaxed_in": "r²SCAN", "before_relaxation": {"source": "a calculated one from the Alexandria database", "space_group": "C2/m", "cell": {"a": 13.739, "b": 4.122, "c": 10.141, "beta": 119.71}, "sites": [["La", "2a", 0, 0, 0], ["Y", "4i", 0.2039, 0, 0.7976], ["Y", "4i", 0.4031, 0, 0.6046], ["Se", "2c", 0, 0, 0.5], ["Se", "4i", 0.2046, 0, 0.3113], ["Se", "4i", 0.3926, 0, 0.1052]]}}, "notes_on_the_results": {"notes": ["Through its 6 Se, La shares edges with 2 La and 10 Y, and corners with 6 Y. Through its 6 Se, Y1 shares edges with 3 La and 9 Y, and corners with 2 La and 4 Y (Y–Se–Y 172 to 180°). Through its 6 Se, Y2 shares edges with 2 La and 10 Y, and corners with 1 La and 5 Y (Y–Se–Y 172 to 180°).", "The formation energy is relative to double hcp La, hcp Y (ferromagnetic in r²SCAN, unlike the real metal; the moments lower that metal by about 40 meV per Y atom) and trigonal Se.", "The YSe in the mixture lies 3 meV per atom below a measured form, which is in space group Fm-3m (COD 1538958).", "Another structure of this formula, one built by analogy with a form of SmY₄Se₅, in space group R-3m, lies 3 meV per atom below the crystal, which counts as a tie, and has nearly the same volume.", "No lower state came from starting with parallel spins."]}, "run_times": {"relaxation_and_ground_state": ["The learned potential PET-MAD, first guess at the structure, which DFT may not use (10 atoms): 8 s on 4 vCPUs (AMD EPYC).", "r²SCAN single point, 2 runs (10 atoms): 12 s (48 k-points, spin-polarised) and 14 s (144 k-points, light settings) on 4 vCPUs (AMD EPYC).", "r²SCAN single point, 3 runs (10 atoms): from 7 s (144 k-points, spin-polarised, light settings) to 14 s (400 k-points) on 16 vCPUs (AMD EPYC), summing to 32 s.", "r²SCAN relaxation (10 atoms, 144 k-points, 6 steps): 15 s on 16 vCPUs (AMD EPYC).", "r²SCAN single point with band energies (10 atoms, 200 k-points, bands at 239 k-points): 17 s on 16 vCPUs (AMD EPYC).", "Together these used 19 vCPU-minutes."]}}